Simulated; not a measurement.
{"formula": "Mn2FeReO6", "space_group": "P2_1/c", "property": "dielectric response", "method": {"name": "PBEsol+U (U = 3.5 eV on Fe, 3.9 eV on Mn and 2.5 eV on Re) perturbation theory, at 0 K, in its magnetic order", "program": "dft", "known_error": "In our tests of PBEsol on magnetic insulators, nearly all with a U, the electronic permittivity was typically 17% above the measured one (17 crystals, whose mean errors ran from 5 to 40%), and the static one typically 15% off, mostly too high, and at worst by about 43% (19, many measured at room temperature), but no tested crystal had a moment on a 4d or 5d metal."}, "notes": ["The indices and the reflectance, at normal incidence, hold well below the gap and above the vibrations, and the polarisability is by Clausius and Mossotti's relation. A single permittivity is a mean over directions, and the single index and the reflectance follow from the mean electronic permittivity. The principal indices are listed lowest first, and the birefringence is their spread.", "Tensors have x along a and y in the plane of a and b, and a Born tensor is that of the atom at its site's listed position, with a row for each direction of the field. An element's sites are numbered in the structure's order.", "The listed frequencies are harmonic, at Γ and transverse, with each degenerate set given once. Stability away from Γ wasn't calculated.", "The values leave out spin–orbit coupling.", "The remaining notes are on the crystal's structure and ground state.", "The magnetic orders were compared without spin–orbit coupling, which is strong on Re, and can change which is lowest.", "r²SCAN+U can choose the wrong magnetic order, or give one to a crystal that really has none."], "caution": "Some of these results are doubtful; see the notes after them.", "structure": {"cell": {"a": 5.214, "b": 5.349, "c": 9.351, "beta": 124.26}, "sites": [["Mn", "4e", 0.2373, 0.0487, 0.7462], ["Fe", "2a", 0, 0, 0], ["Re", "2d", 0.5, 0, 0.5], ["O", "4e", 0.1315, 0.1819, 0.4417], ["O", "4e", 0.2546, 0.7023, 0.4246], ["O", "4e", 0.3936, 0.0712, 0.2705]], "relaxed_in": "r²SCAN+U (U = 1.7 eV on Mn and 2.5 eV on Fe)", "starting_structure": "a calculated one from the Materials Project"}, "values": {"static_permittivity": null, "electronic_permittivity": 11.3, "ionic_permittivity": null, "refractive_index": 3.36, "principal_refractive_indices": [2.968, 3.422, 3.657], "birefringence": 0.689, "reflectance_below_the_gap": 0.293, "electronic_polarisability_Å3_per_formula_unit": 19.9, "static_permittivity_tensor": null, "electronic_permittivity_tensor": [[13.4, 0, 0.04], [0, 11.7, 0], [0.04, 0, 8.81]], "born_charges_e": [{"site": "Mn", "mean": 2.53, "tensor": [[2.6, -0.05, 0.34], [0.28, 2.5, 0.02], [-0.12, 0.47, 2.5]]}, {"site": "Fe", "mean": 2.43, "tensor": [[2.21, 1.32, -0.32], [0.29, 2.76, -0.36], [0.08, 0.19, 2.32]]}, {"site": "Re", "mean": 8.11, "tensor": [[7.88, 0.24, 0.16], [0.46, 7.99, -0.11], [-0.16, -0.09, 8.47]]}, {"site": "O1", "mean": -2.66, "tensor": [[-3.57, 1.28, -0.35], [1.11, -2.61, 0.43], [-0.23, 0.22, -1.81]]}, {"site": "O2", "mean": -2.53, "tensor": [[-2.14, -0.8, -0.82], [-1.17, -3.47, -0.96], [-0.35, -0.75, -1.99]]}, {"site": "O3", "mean": -2.61, "tensor": [[-1.94, -0.4, 0.9], [0.04, -1.79, 0.6], [0.75, 0.65, -4.1]]}], "infrared_active_frequencies_cm-1": [38, 70, 107, 118, 124, 136, 143, 169, 174, 176, 178, 188, 219, 224, 237, 254, 266, 271, 294, 313, 339, 379, 381, 408, 418, 453, 461, 523, 558, 573, 579, 606, 625], "permittivity_that_each_adds": null, "other_optical_frequencies_cm-1": [97, 106, 127, 144, 157, 198, 206, 240, 254, 257, 301, 314, 377, 399, 424, 445, 448, 460, 503, 541, 560, 605, 713, 725], "highest_polar_longitudinal_frequency_cm-1": 666}, "ground_state": {"method": "r²SCAN+U", "program": "dft", "energy_above_hull_meV_per_atom": 58, "magnetic_order": "antiferromagnetic"}, "notes_on_the_results": {"notes": ["In r²SCAN+U the gap is under 0.3 eV, so the crystal was relaxed again in PBEsol+U, with a U of 3.5 eV on Fe, 3.9 eV on Mn and 2.5 eV on Re. These results are for that crystal, and the structure that is given is the one from which it began. The new cell is 0.3% smaller, and its gap on the k-mesh is 0.35 eV.", "The least direct gap is only 0.47 eV in PBEsol+U, whose gaps are usually too narrow, so the electronic permittivity and the figures that grow with it may be too large. In our tests r²SCAN's ε∞ was 7% above measurement in GaAs, but 29% in Cu₂O, whose band edge has d states.", "The static permittivity is too unsure to count as a result. It rests on a polar vibration so soft, at 38 cm⁻¹, that a small error in the forces would change it by more than a fifth. As calculated, the static permittivity would be 27.1 along b, and from 34.5 to 159 in the plane of a and c, with a mean of 73.6. The polar vibrations' mean frequency, weighted by what each adds and taken over inverse squares, is only roughly 45 cm⁻¹.", "The lowest optical vibration's kinetic energy is 43% O, 35% Re and 17% Mn, and the highest one's 100% O.", "With so narrow a gap the electronic permittivity can be far off.", "The structure's symmetry forbids piezoelectricity.", "The remaining notes are on the crystal's structure and ground state.", "The crystal has moments on Re, which has no U, and in our tests on such compounds so narrow a gap in r²SCAN+U was typically a seventh of HSE06's."]}, "run_times": {"this_property": ["PBEsol+U single point, 4 runs (20 atoms, spin-polarised): from 18 s (24 k-points, light settings) to 43 s (48 k-points) on 4 vCPUs (Intel Xeon), summing to 1.9 min.", "PBEsol+U single point, 2 runs (20 atoms, spin-polarised): 49 s (200 k-points) and 52 s (192 k-points) on 16 vCPUs (Intel Xeon).", "PBEsol+U search for the lowest filling of the orbitals, 2 runs (20 atoms, 12 k-points, spin-polarised, light settings): 14 s to 2.0 min each on 4 vCPUs (Intel Xeon).", "PBEsol+U relaxation (20 atoms, 90 k-points, spin-polarised, 7 steps): 54 s on 16 vCPUs (Intel Xeon).", "PBEsol+U single point with band energies, 3 runs (20 atoms, 200 k-points, spin-polarised): from 24 s (bands at 295 k-points) to 52 s (bands at 81 k-points) on 16 vCPUs, summing to 1.9 min.", "PBEsol+U DFPT Γ-point phonons, permittivity and Born charges with their ground state (20 atoms, 200 k-points, 800-point k-mesh for the field's response in a reduced basis, spin-polarised): 1.9 h on 32 vCPUs (Intel Xeon).", "Together these used 63 vCPU-hours."]}}